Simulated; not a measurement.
{"formula": "La6AsS5", "space_group": "C2/m", "property": "optical response and colour of a metal", "method": {"name": "r²SCAN+rVV10", "program": "dft", "known_error": "In our tests on 21 metals, its reflectance near 633 nm missed the measured one by 4 percentage points in the median, but by 19 to 28 in copper, TiN and AuAl₂, and in an earlier test by 38 in VN."}, "notes": ["The spectrum is that of independent particles, without local fields or spin–orbit coupling. The free electrons' damping isn't calculated, but taken as 0.1 eV. The transitions between bands are smeared by 0.1 eV, and their lifetimes, which would smooth peaks and dips, are left out.", "A reflectance is a flat surface's at normal incidence, and the colour is that of its mirror reflection in daylight. They and ε are means over polarisations. The film is free-standing and has that mean ε, and the sunlight is AM1.5G. The sphere is far smaller than the wavelength, and a value for a range is a mean over photon energy. The dip is the lowest clear local minimum from 390 to 750 nm, and its place is only rough.", "r²SCAN+rVV10 misplaces the f levels of La, so the transitions from or to them are unreliable.", "The lowest plasmon is taken as the first energy at which ε₁ rises through zero with an ε₂ under 2, or under 5 if that zero is sharp. The strongest peak of energy loss can lie far higher."], "values": {"unscreened_plasma_energy_of_free_electrons_eV": 4.87, "least_unscreened_plasma_energy_over_polarisations_eV": 4.79, "polarisation_of_plasmon_and_onset": "none, as they are those of the mean ε", "lowest_plasmon_eV": 2.05, "interband_onset_eV": null, "width_of_clear_window_above_plasmon_eV": 0.0, "reflectance_percent": {"450 nm": 22, "550 nm": 10, "633 nm": 32, "650 nm": 40}, "permittivity_at_633_nm": {"ε1": -0.78, "ε2": 1.7}, "dip_in_reflectance": {"wavelength_nm": 560, "reflectance_percent": 9}, "interband_ε2": {"0.5 eV": 6.7, "0.75 eV": 2.7, "1 eV": 1.9, "1.25 eV": 1.4, "1.5 eV": 1.1, "2 eV": 1.4, "3 eV": 3.8, "5 eV": 3.9}, "plasmonic_quality_−ε1/ε2_at_633_nm": 0.45, "colour_CIELAB": {"L*": 44, "a*": 28, "b*": -15, "C*": 32}, "sunlight_absorbed_by_an_opaque_piece_percent": 44, "daylight_through_a_10_nm_film_percent": 80, "width_of_hyperbolic_range_eV": 0.0, "absorption_of_a_small_sphere_in_water_um2_per_um3": {"400 to 700 nm": 25, "700 to 1350 nm": 26}, "mean_interband_ε2_from_800_to_2500_nm": 2.3}, "structure": {"cell": {"a": 7.251, "b": 12.559, "c": 7.252, "beta": 109.5}, "sites": [["La", "4i", 0.252, 0, 0.7479], ["La", "8j", 0.2478, 0.332, 0.7473], ["As", "2a", 0, 0, 0], ["S", "2d", 0, 0.5, 0.5], ["S", "4g", 0, 0.333, 0], ["S", "4h", 0, 0.165, 0.5]], "relaxed_in": "r²SCAN+rVV10", "starting_structure": "a calculated one from the Alexandria database"}, "ground_state": {"method": "r²SCAN+rVV10", "program": "dft", "energy_above_hull_meV_per_atom": 1, "magnetic_order": "none"}, "notes_on_the_results": {"notes": ["The free electrons' plasma energy is 4.87 eV (4.9 at 45° from a, 4.9 along b and 4.8 at 26° from c). With the transitions between bands, the lowest plasmon lies at 2.05 eV, where the mean ε₁ rises through zero and ε₂, with the free electrons' part, is 1.7.", "Up to 8 eV, the mean ε₂ of the transitions between bands has local peaks of 4.5 at 2.8 eV, 5.7 at 4.4 eV and 8.9 at 5.8 eV. It is already over 1 at 0.3 eV, the lowest energy that is looked at, so no onset is given. It is over 1 at the plasmon, so no clear window, in which it would stay under 1, opens there.", "Between 0.5 and 5 eV, a small sphere of it in water absorbs with its most prominent peak at 1.69 eV, where its cross-section for each volume is 102 μm² per μm³ and ε is −3.5 + 1.8i. The sphere's plasmon needs ε₁ near −3.5 and a small ε₂."]}, "run_times": {"this_property": ["r²SCAN+rVV10 single point with independent-particle optics (12 atoms, 6×6×6 k-mesh, 158 empty bands, k·p interpolation between the k-points): 88 min on 16 vCPUs (AMD EPYC)."]}}